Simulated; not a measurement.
{"formula": "Zr3SnO8", "space_group": "P-43m", "property": "spin–orbit splittings at the band edges", "method": {"name": "r²SCAN with spin–orbit coupling", "program": "dft", "known_error": "In our tests on 11 semiconductors with no atom heavier than tellurium, r²SCAN's split-off energies were typically 5% under the measured ones (in Carrier and Wei, arXiv:cond-mat/0403409), while its gaps are usually too narrow, and its spin splittings have had only one test against measurement (Sakano et al., arXiv:1205.3005)."}, "notes": ["The bands, and so the gap, were made self-consistent with spin–orbit coupling, with no atom moved.", "Coordinates of k are in the reciprocal axes of the conventional cell.", "The remaining notes are on the crystal's structure and ground state.", "The gap in r²SCAN is typically 20 to 30% too narrow, by our tests."], "values": {"r²SCAN_gap_without_the_coupling_eV": 4.63, "r²SCAN_gap_with_the_coupling_eV": 4.63, "valence_top_at": "near k = (0.5, 0.06, 0.06)", "conduction_bottom_at": "Γ", "valence_spin_splitting_meV": 2, "valence_spin_splitting_coefficient_α_eV_Å": "under 0.05", "conduction_spin_splitting_meV": 0}, "structure": {"cell": {"a": 5.128}, "sites": [["Zr", "3c", 0, 0.5, 0.5], ["Sn", "1a", 0, 0, 0], ["O", "4e", 0.2219, 0.2219, 0.2219], ["O", "4e", 0.711, 0.711, 0.711]], "relaxed_in": "r²SCAN", "starting_structure": "a calculated one from the Alexandria database"}, "ground_state": {"method": "r²SCAN", "program": "dft", "energy_above_hull_meV_per_atom": 48, "magnetic_order": "none"}, "notes_on_the_results": {"notes": ["Without the coupling, neither edge is a threefold level that lies clear of the other bands, so no split-off energy is given.", "Spins at the valence edge: the band's two branches lie 1.5 meV apart. The edge lies 0.108 Å⁻¹ from X, where time reversal makes them meet, and under 1 meV higher than the band there. Near X they have no splitting that is linear in k, or one with a coefficient under 0.05 eV Å.", "Spins at the conduction edge: the band's two branches lie within 1 meV of each other. At Γ the level is fourfold, or nearly, so no one linear coefficient describes it."]}, "run_times": {"this_property": ["r²SCAN+SOC single point with band energies (12 atoms, 5×5×5 k-mesh, with a search for the band edges over many further k-points): 13 s on 16 vCPUs (AMD EPYC)."]}}